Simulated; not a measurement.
{"material": "Fm-3m TiC(100) on P4/mmm Ba₂Nb₅O₉(001)", "family": "joints between two conductors", "design": {"substrate": "Ba2Nb5O9", "film": "TiC", "fit": 1}, "method": "One abrupt interface between two stoichiometric slabs in vacuum, at 0 K, with the film strained to the substrate. Indices are on the axes of each space group's standard setting. Each crystal was relaxed beforehand in r²SCAN+rVV10 in VASP. The learned potential PET-MAD ranked its faces and endings, and with D3 chose the arrangement, and but for magnetic metals and some other magnets set the film's thinning and inner displacements and each slab's far face, which DFT holds as they are. r²SCAN+rVV10 in our DFT code (PAW, 480 eV, dipole correction) relaxed up to 6 Å on each side of the interface, and the same atoms of each slab alone, for up to three pairs of endings. The values are those of the pair with the highest work of separation less the cost of its two cuts, which is the potential's less what the bare slabs gain in DFT.", "check_against_measurements": {"summary": "The works were compared with published values for 30 pairs. The 6 pairs of solid elements, whose values rest on estimated surface energies, were 0.27 J/m² off (root mean square), but the 24 of a metal on a carbide, nitride or boride, mostly measured as liquid drops and then raised by 28% (the median by which the solid metals' calculated surface energies exceed their liquids' measured surface tensions), were 1.3 J/m² too high on average, and their differences hardly beat predicting none (1.15 against 1.26 J/m²). The work functions of 41 faces, nearly all of elements, were 0.31 eV off, and 0.11 eV too low on average. Works between other compounds, and the distance, are unchecked. About a fifth of the library was added after this comparison: most of its magnets, ordered alloys and semimetals, every crystal of over 24 atoms, and those with Pr, Nd or a noble gas.", "properties": {"work of separation": {"bar": "missed, with an error in a change of 1.18 J/m², against a bar of 0.45 and 1.44 for predicting no change", "least_change_taken_as_resolved": "1.45 J/m²"}, "contact potential": {"bar": "missed, with an error in a change of 0.41 eV, against a bar of 0.30 and 0.82 for predicting no change", "least_change_taken_as_resolved": "0.45 eV"}}}, "warnings": ["Nothing tests how far the two crystals would react in time, or whether this interface could be grown. Other faces, endings or oxygen contents can give very different values."], "substrate": {"formula": "Ba2Nb5O9", "space_group": "P4/mmm", "lattice_lengths_A": [4.168, 4.168, 12.203], "face": "(001)", "cells_in_the_ending": 1, "outer_planes_before_relaxing": "NbO₂, Nb₂O at 2.1 Å", "on_the_relaxed_bare_face": "each element's outermost atom lies at a depth of 0.0 Å for O, 0.1 Å for Nb and 6.1 Å for Ba", "bare_work_function_eV": 3.09}, "film": {"formula": "TiC", "space_group": "Fm-3m", "lattice_lengths_A": [4.326, 4.326, 4.326], "face": "(100)", "cells_in_the_ending": 1, "outer_planes_before_relaxing": "TiC, TiC at 2.2 Å", "on_the_relaxed_bare_face": "each element's outermost atom lies at a depth of 0.0 Å for C and 0.1 Å for Ti", "note": "The lattice lengths are the unstrained crystal's, and the bare levels the strained film's.", "bare_work_function_eV": 4.59}, "fit": "2 cells of TiC(100) on 1 of Ba₂Nb₅O₉(001), with [010] along [100], in 17.4 Å² and 40 atoms; the film is strained by −3.6% and −3.6% in the plane and +1.9% along its normal", "values": {"work_of_separation_J_per_m2": 2.65, "shortest_distance_across_A": 2.14, "contact_potential_eV": 1.5}, "standard_errors": {}, "definitions": {"work_of_separation_J_per_m2": "The energy to part the interface into two relaxed slabs, with the film still strained.", "shortest_distance_across_A": "The shortest distance between an atom of the substrate and one of the film.", "contact_potential_eV": "The film's work function less the substrate's, on the bare faces that join."}, "search": ["the learned potential PET-MAD, with D3's dispersion, relaxed 32 placings of 2 pairs of endings, and has a work of separation of 2.85 J/m² for this one", "Ba₂Nb₅O₉ ends, before relaxing and in one cell of its face, in NbO₂, Nb₂O at 2.1 Å", "TiC ends, before relaxing and in one cell of its face, in TiC, TiC at 2.2 Å"], "other_endings": ["in the same DFT with Ba₂Nb₅O₉ ending in BaO, NbO₂ at 2.1 Å, which ranks 1.37 J/m² behind: contact potential +2.55 eV and work of separation 1.28 J/m², with a bare work function of 2.04 eV for Ba₂Nb₅O₉ and Ti–O nearest across (its joined cell's furthest atom, of Ti, moved 0.21 Å)"], "bonding": "shortest distance across 2.14 Å (C–Nb, the film's atom first); contacts within 1.17 times their covalent radii and 0.7 Å of both atoms' shortest: C–Nb 5.8 per nm² at 2.14 Å, Ti–O 11.5 per nm² at 2.25 Å", "structure": {"cell_A": [[4.168, 0.0, 0.0], [0.0, 4.168, 0.0], [0.0, 0.0, 38.4]], "symbols": "Ba O Nb O O O Ba O O Nb Nb Nb O Nb O O Ti C Ti C Ti C Ti C Ti C Ti C Ti C Ti C Ti C Ti C Ti C Ti C", "substrate_atoms": 16, "positions_from_the_learned_potential_A": [[0.01, 4.17, 7.62], [2.08, 2.08, 7.49], [2.08, 2.08, 9.47], [4.17, 2.08, 9.45], [2.09, 4.16, 9.45], [2.08, 2.08, 11.44], [0.0, 4.17, 11.59], [4.17, 2.08, 13.48], [2.08, 4.17, 13.48], [2.08, 2.08, 13.63], [0.0, 2.08, 15.6], [2.09, 4.16, 15.6], [4.17, 4.17, 15.63], [2.09, 2.08, 17.73], [0.0, 2.08, 17.7], [2.08, 4.17, 17.7], [2.09, 2.08, 30.79], [2.09, 4.16, 30.91], [2.09, 4.16, 28.66], [2.09, 2.08, 28.69], [2.09, 2.08, 26.48], [2.09, 4.16, 26.5], [2.09, 4.16, 24.29], [2.09, 2.08, 24.3], [2.09, 2.08, 22.11], [2.09, 4.16, 22.1], [2.09, 4.16, 19.94], [2.09, 2.08, 19.88], [0.0, 4.16, 30.79], [0.0, 2.08, 30.91], [0.0, 2.08, 28.66], [0.0, 4.16, 28.69], [0.0, 4.16, 26.48], [0.0, 2.08, 26.5], [0.0, 2.08, 24.29], [0.0, 4.16, 24.3], [0.0, 4.16, 22.1], [0.0, 2.08, 22.09], [0.0, 2.08, 19.94], [0.0, 4.16, 19.94]], "relaxed_positions_A": [[0.01, 4.17, 7.62], [2.08, 2.08, 7.49], [2.08, 2.08, 9.47], [4.17, 2.08, 9.45], [2.09, 4.16, 9.45], [2.08, 2.08, 11.44], [0.0, 4.17, 11.59], [4.17, 2.08, 13.47], [2.08, 4.17, 13.47], [2.08, 2.08, 13.61], [0.0, 2.08, 15.59], [2.09, 4.17, 15.59], [4.17, 4.17, 15.59], [2.09, 2.08, 17.72], [0.0, 2.08, 17.68], [2.09, 4.16, 17.68], [2.09, 2.08, 30.79], [2.09, 4.16, 30.91], [2.09, 4.16, 28.66], [2.09, 2.08, 28.68], [2.09, 2.08, 26.48], [2.09, 4.16, 26.49], [2.09, 4.16, 24.28], [2.09, 2.08, 24.29], [2.09, 2.08, 22.11], [2.09, 4.16, 22.09], [2.09, 4.16, 19.92], [2.09, 2.08, 19.86], [0.0, 4.16, 30.79], [0.0, 2.08, 30.91], [0.0, 2.08, 28.66], [0.0, 4.16, 28.68], [0.0, 4.16, 26.48], [0.0, 2.08, 26.49], [0.0, 2.08, 24.28], [0.0, 4.16, 24.3], [0.0, 4.16, 22.1], [0.0, 2.08, 22.09], [0.0, 2.08, 19.92], [0.0, 4.16, 19.94]], "largest_force_eV_per_A": 0.03}, "run_times": ["structure search with the learned potential PET-MAD and D3 (40 atoms): 132 s on 16 vCPUs (AMD EPYC).", "r²SCAN+rVV10 relaxation of a slab in our DFT code, 3 runs (16 to 40 atoms): 50 to 250 s each on 16 vCPUs (AMD EPYC, Intel Xeon).", "r²SCAN+rVV10 single point of a slab in our DFT code, 3 runs (16 to 40 atoms): 43 to 357 s each on 16 vCPUs (Intel Xeon).", "r²SCAN+rVV10 relaxation of a slab in our DFT code, 2 runs (24 to 40 atoms): 28 to 84 s each on 16 vCPUs (Intel Xeon).", "r²SCAN+rVV10 single point of a slab in our DFT code, 2 runs (24 to 40 atoms): 23 to 76 s each on 16 vCPUs (Intel Xeon)."]}